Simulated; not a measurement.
{"series": "Core levels after a step on bare Al(111): HfL₄ dissociates at its bond to L", "what_changes": "the ligand L", "about": "These values are gathered from the members' own records, and the series may have further members that aren't given here. A pair of members is compared in the methods that have both. The methods disagree on it if two put it in opposite orders, each by more than any stated margin, and it's otherwise too close to tell if one is within that margin. Signs are counted likewise. A percentage is null where the mean size is within the margin. Agreement between methods doesn't show that they're right.", "quantities": [{"quantity": "Hf 4f7/2 binding energy from the Fermi level, in eV", "methods_and_checks": ["Plane-wave PAW DFT in VASP 6.6.1, as the difference of total energies with and without a core hole, corrected on a surface for the hole's periodic images. Each functional takes the same structure, which r²SCAN+rVV10 in our DFT code relaxed, mostly from a learned potential's proposal. Each element's binding energies are tied to one measured line, so the functionals' agreement on their size shows little, and it's their changes between members that test them. The runs have a frozen core, and on our test molecules r²SCAN's 2p shifts of Al, Si, P and S were on average 6 to 7% larger than all-electron PySCF's, by up to 0.6 eV, and some metals' were off by as large a share or more. A small shift whose initial- and final-state parts nearly cancel can be off by a larger one. A member with unlike atoms of an element gives the sort that its note names. Unless the quantity names an element, that atom can be of another element from one member to the next, as the one that binds comes first. Outside metals each face has its own zero, its vacuum level, so a change of binding energy between faces includes that of their potentials, and spectra wouldn't show it as it stands. Members can differ in their site and coverage, and their own records have the known errors."], "members": [{"member": "Cl", "note": "4f7/2 of Hf in Cl3Hf, bonded to 3 Cl, and to 3 Al of the surface; its sort is unchecked against measurements", "r²SCAN": 15.87, "RPBE": 15.76, "PBEsol": 15.69}, {"member": "NMe₂", "note": "4f7/2 of Hf in C6H18HfN3, bonded to 3 N, and to 3 Al of the surface; its sort is unchecked against measurements", "r²SCAN": 15.35, "RPBE": 15.25, "PBEsol": 15.15}], "agreement": {"margin": 0.1, "all methods": {"on_each_member's_sign": {"agree": 2, "disagree": 0}, "on_each_pair's_order": {"agree": 1, "disagree": 0}}, "RPBE against r²SCAN": {"on_each_member's_sign": {"agree": 2, "disagree": 0}, "on_each_pair's_order": {"agree": 1, "disagree": 0}, "mean_difference": -0.105, "mean_absolute_difference_as_percent_of_the_mean_size": 0.7, "mean_absolute_difference_in_changes_between_members_as_percent_of_their_mean_size": 1.9}, "PBEsol against r²SCAN": {"on_each_member's_sign": {"agree": 2, "disagree": 0}, "on_each_pair's_order": {"agree": 1, "disagree": 0}, "mean_difference": -0.19, "mean_absolute_difference_as_percent_of_the_mean_size": 1.2, "mean_absolute_difference_in_changes_between_members_as_percent_of_their_mean_size": 3.8}}}, {"quantity": "shift from the substrate's own line, of a surface atom that the species has changed, in eV", "methods_and_checks": ["Plane-wave PAW DFT in VASP 6.6.1, as the difference of total energies with and without a core hole, corrected on a surface for the hole's periodic images. Each functional takes the same structure, which r²SCAN+rVV10 in our DFT code relaxed, mostly from a learned potential's proposal. Each element's binding energies are tied to one measured line, so the functionals' agreement on their size shows little, and it's their changes between members that test them. The runs have a frozen core, and on our test molecules r²SCAN's 2p shifts of Al, Si, P and S were on average 6 to 7% larger than all-electron PySCF's, by up to 0.6 eV, and some metals' were off by as large a share or more. A small shift whose initial- and final-state parts nearly cancel can be off by a larger one. A member with unlike atoms of an element gives the sort that its note names. Unless the quantity names an element, that atom can be of another element from one member to the next, as the one that binds comes first. Outside metals each face has its own zero, its vacuum level, so a change of binding energy between faces includes that of their potentials, and spectra wouldn't show it as it stands. Members can differ in their site and coverage, and their own records have the known errors."], "members": [{"member": "Cl", "note": "2p3/2 of surface Al bonded to 6 Al, and to Cl of the species; its sort is unchecked against measurements", "r²SCAN": 0.37, "RPBE": 0.4, "PBEsol": 0.39}, {"member": "NMe₂", "note": "2p3/2 of surface Al bonded to 6 Al, and to N of the species; the mean of 1 at 0.12 and 1 at 0.38 in r²SCAN; its sort is unchecked against measurements", "r²SCAN": 0.25, "RPBE": 0.28, "PBEsol": 0.27}], "agreement": {"margin": 0.1, "all methods": {"on_each_member's_sign": {"agree": 2, "disagree": 0}, "on_each_pair's_order": {"agree": 1, "disagree": 0}}, "RPBE against r²SCAN": {"on_each_member's_sign": {"agree": 2, "disagree": 0}, "on_each_pair's_order": {"agree": 1, "disagree": 0}, "mean_difference": 0.03, "mean_absolute_difference_as_percent_of_the_mean_size": 9.7, "mean_absolute_difference_in_changes_between_members_as_percent_of_their_mean_size": 0.0}, "PBEsol against r²SCAN": {"on_each_member's_sign": {"agree": 2, "disagree": 0}, "on_each_pair's_order": {"agree": 1, "disagree": 0}, "mean_difference": 0.02, "mean_absolute_difference_as_percent_of_the_mean_size": 6.5, "mean_absolute_difference_in_changes_between_members_as_percent_of_their_mean_size": 0.0}}}]}